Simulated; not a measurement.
{"formula": "Cs2IrBr2F4", "space_group": "I4/mmm", "property": "refractive index and optical absorption", "method": {"name": "r²SCAN+rVV10 by independent particles, moved to HSE06's gap, without excitons, local fields, phonons or spin–orbit coupling", "program": "dft", "known_error": "We have no test on magnets, and in our tests on 54 other crystals with direct gaps over 1.2 eV, it missed the refractive index measured below the gap by 3% on average."}, "notes": ["Spin–orbit coupling, which is left out, may change the gap and this spectrum.", "The onsets share the error of HSE06's gap. In our one test on a magnet of a 4d or 5d metal HSE06's gap was about 2 eV wider than the measured one, and in 44 magnetic insulators of 3d metals it missed by 0.7 eV on average.", "Coordinates of k are in the reciprocal axes of the conventional cell.", "The remaining notes are on the crystal's structure and ground state.", "The ground state's two gaps alone don't show whether spin–orbit coupling has inverted the bands.", "Without a U, the gap in r²SCAN+rVV10 of a compound with moments on an open d shell can be several times too narrow.", "With spin–orbit coupling a gap in r²SCAN+rVV10 is usually too narrow, unless the bands are inverted, so it needn't be nearer the real one than the gap without.", "The magnetic orders were compared without spin–orbit coupling, which is strong on Ir, and can change which is lowest.", "r²SCAN+rVV10 can choose the wrong magnetic order, or give one to a crystal that really has none."], "caution": "Some of these results are doubtful; see the notes after them.", "structure": {"cell": {"a": 7.114, "c": 8.395}, "sites": [["Cs", "4d", 0, 0.5, 0.25], ["Ir", "2a", 0, 0, 0], ["Br", "4e", 0, 0, 0.296], ["F", "8h", 0.1926, 0.1926, 0]], "relaxed_in": "r²SCAN+rVV10", "starting_structure": "a calculated one, made by putting other elements into a structure from the Materials Project or the Crystallography Open Database and relaxing it with the learned potential PET-OMat"}, "values": {"refractive_index_at_long_wavelengths": 1.79, "electronic_permittivity": 3.22, "refractive_index_at_589_nm": 1.84, "refractive_index_at_589_nm_by_polarisation": {"across c": 1.73, "along c": 2.06}, "birefringence_at_long_wavelengths": 0.28, "birefringence_at_589_nm": 0.326, "abbe_number": null, "onset_of_direct_absorption_at_1_per_μm_eV": 4.66, "onset_above_band_gap_eV": 2.79, "onset_of_direct_absorption_at_10_per_μm_eV": 4.71, "direct_absorption_at_589_nm_per_μm": 0.23, "efficiency_of_an_ideal_solar_cell_0.5_μm_thick_by_direct_absorption_percent": 2.8}, "ground_state": {"method": "r²SCAN+rVV10", "program": "dft", "energy_above_hull_meV_per_atom": 21, "magnetic_order": "ferromagnetic", "kind_of_order_is_decided_in_this_method": false}, "notes_on_the_results": {"notes": ["Every transition is moved up by 1.34 eV, which makes the least direct gap 1.87 eV, as in HSE06. That is also its band gap.", "The transition across r²SCAN+rVV10's least direct gap, at the zone-boundary point k = (0, 0, 1), is forbidden or nearly so: its Kane energy 2|p|²/m is under 0.01 eV. The first transition at that point whose mean Kane energy is 1 eV or more lies 2.82 eV higher.", "Direct absorption that is under 1 per μm, but can still matter in a thick piece, begins at the least direct gap of 1.87 eV.", "Some polarisation reaches 1 per μm at 4.66 eV, and at 4.98 eV all of them do, a spread of 0.32 eV. By axis, it is first reached at 4.98 eV across c and 4.66 eV along c.", "Up to 9 eV, the mean ε₂, smoothed by 0.1 eV, has peaks of 4.6 at 5.2 eV, 3.7 at 5.8 eV and 1.1 at 6.7 eV.", "Light of 589 nm lies above the direct gap, so the index there is the real part of a complex one, which we haven't tested and which can change fast with the wavelength. The mean index rises by 0.0203 from 656 to 486 nm, for an Abbe number of 41.6, which doesn't count, since the crystal absorbs at or near those wavelengths.", "Sunlight (AM1.5G) offers 17.8 mA/cm² above the band gap of 1.87 eV, of which a film 500 nm thick on a mirror, with no reflection at its front, absorbs 2.0. With only the radiative loss of a perfect absorber with that gap, a film's efficiency would be 2.8%. That is as uncertain as the absorption near the edge.", "The shift exceeds the gap that it corrects, so the strength of the absorption near the edge is uncertain. Where that absorption is strong, the index is uncertain too, even at long wavelengths. In a magnet one shift for all transitions is crude, and those within an ion's own shell, which colour many such crystals, are missing. If p, d or f levels of Ir form a band edge, spin–orbit coupling mixes them, which can brighten a weak or forbidden transition, though not one that parity forbids, and can shrink the spread between polarisations.", "The remaining notes are on the crystal's structure and ground state.", "The magnetic order is undecided, since the lowest states are too close to rank with confidence.", "The gap depends on the order: in r²SCAN+rVV10 and on the same k-points, another state, with opposed spins and no net moment, has a gap that is 0.09 eV wider."]}, "run_times": {"this_property": ["HSE06 single point (9 atoms, 32 k-points, spin-polarised): 19 s on 16 vCPUs (Intel Xeon).", "r²SCAN+rVV10 single point with independent-particle optics (9 atoms, 6×6×6 k-mesh, 84 bands, k·p interpolation between the k-points, spin-polarised): 84 s on 4 vCPUs (Intel Xeon).", "r²SCAN+rVV10 single point with independent-particle optics (9 atoms, 6×6×6 k-mesh, 1 k-point for the optics, 19 empty bands, spin-polarised): 72 s on 4 vCPUs (Intel Xeon).", "Together these used 15 vCPU-minutes."]}}